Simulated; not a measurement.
{"series": "O between two crystals of TiAl(101)", "what_changes": "its amount", "about": "These values are gathered from the members' own records, and the series may have further members that aren't given here. A pair of members is compared in the methods that have both. The methods disagree on it if two put it in opposite orders, each by more than any stated margin, and it's otherwise too close to tell if one is within that margin. Signs are counted likewise. A percentage is null where the mean size is within the margin. Agreement between methods doesn't show that they're right.", "quantities": [{"quantity": "the specific resistance at 300 K, in fΩ m²", "methods_and_checks": ["Landauer transmission at zero bias between perfect leads, by plane-wave DFT, with every method on one structure. The value is 1/G − (1/G₁ + 1/G₂)/2, where G₁ and G₂ are the ballistic conductances of the two leads alone. A join with foreign atoms is in the lowest form that was found with the conductors' faces free to rearrange, and not as a process would leave it. Leads of one conductor are aligned or twinned, so their clean join has no ordinary grain boundary and little or no resistance, whereas two conductors' has its own. Its values can differ twofold between nearly tied forms, or between repeats. This method missed its lab check. On sharp joins of 27 pairs of elemental metals, the main method differed from the resistances measured in cold, mostly sputtered multilayers by a factor of 1.8 on average, with 16 too high, and several off by over threefold. A magnet counted by a quarter of the sum of its two spins' resistances. Without the 4 pairs that mix most in those samples the mean factor was 1.6. Where two pairs' measurements differ by over 75%, it ordered them rightly 83% of the time. Through a layer of h-BN it was many orders of magnitude under the one measurement, whose transferred sheet may not have been in clean contact. We found no usable measurement for a conducting liner, a residue or a compound's join."], "members": [{"member": "about 3 O atoms per nm²", "note": "It has 2.9 per nm². From the bottom up, the repeat's layers of atoms around the O are 5 Al + 5 Ti / 5 Al + 5 Ti / 1 O / 6 Ti + 4 Al / 1 O / 6 Al + 4 Ti / 5 Al + 5 Ti, with 2.3, 1.1, 1.2, 1.2, 1.2 and 2.3 Å between their mean heights. The plane there that the fewest bonds between the leads' atoms cross has 95% as many as in the lower crystal, counting a bond as fading from 2.9 to 3.23 Å. These resistances are without spin. Other forms, in r²SCAN: 1.55 (0.04 J/m² higher) and 1.55 (0.04 J/m² higher).", "r²SCAN": 1.74, "PBEsol": 1.68, "LAK": 1.75}, {"member": "about 7.5 O atoms per nm²", "note": "It has 7.2 per nm². From the bottom up, the repeat's layers of atoms around the O are 5 Al + 5 Ti / 5 Al + 5 Ti / 1 O / 5 Al + 5 Ti / 3 O / 5 Al + 5 Ti / 1 O / 5 Al + 5 Ti / 5 Al + 5 Ti, with 2.3, 1.0, 1.3, 1.1, 1.3, 1.2, 1.1 and 2.3 Å between their mean heights. The plane there that the fewest bonds between the leads' atoms cross has 78% as many as in the lower crystal, counting a bond as fading from 2.9 to 3.23 Å. These resistances are without spin. Other forms, in r²SCAN: 1.77 (0.04 J/m² higher) and 1.72 (0.06 J/m² higher).", "r²SCAN": 2.06, "PBEsol": 1.96, "LAK": 2.09}], "agreement": {"margin": 0.02, "all methods": {"on_each_member's_sign": {"agree": 2, "disagree": 0}, "on_each_pair's_order": {"agree": 1, "disagree": 0}}, "PBEsol against r²SCAN": {"on_each_member's_sign": {"agree": 2, "disagree": 0}, "on_each_pair's_order": {"agree": 1, "disagree": 0}, "mean_difference": -0.08, "mean_absolute_difference_as_percent_of_the_mean_size": 4.2, "mean_absolute_difference_in_changes_between_members_as_percent_of_their_mean_size": 12.5}, "LAK against r²SCAN": {"on_each_member's_sign": {"agree": 2, "disagree": 0}, "on_each_pair's_order": {"agree": 1, "disagree": 0}, "mean_difference": 0.02, "mean_absolute_difference_as_percent_of_the_mean_size": 1.1, "mean_absolute_difference_in_changes_between_members_as_percent_of_their_mean_size": 6.2}}}, {"quantity": "the least work of separation that was found, with the foreign atoms free to take either face, in J/m²", "methods_and_checks": ["Plane-wave DFT, at 0 K, with the other methods as single points. A join with foreign atoms is in the lowest form that was found with the conductors' faces free to rearrange, and not as a process would leave it. Leads of one conductor are aligned or twinned, so their clean join has no ordinary grain boundary and little or no resistance, whereas two conductors' has its own. Its values can differ twofold between nearly tied forms, or between repeats. The work of separation is the least that was found for a cut at the join, with the foreign atoms free to take any place on either face, so a fast crack may need more. The leads' atoms only relax after each such move, though that can rebuild a face. None comes from or goes to the bulk on parting, so the faces keep any vacancies of the join. Works of adhesion missed our lab check, on 12 similar pairs, nearly all with Cu. Clean cells at 0 K differed from the measurements, most of which were made hot, by 99% of their size on average (10 too high)."], "members": [{"member": "about 3 O atoms per nm²", "note": "It has 2.9 per nm². From the bottom up, the repeat's layers of atoms around the O are 5 Al + 5 Ti / 5 Al + 5 Ti / 1 O / 6 Ti + 4 Al / 1 O / 6 Al + 4 Ti / 5 Al + 5 Ti, with 2.3, 1.1, 1.2, 1.2, 1.2 and 2.3 Å between their mean heights. The plane there that the fewest bonds between the leads' atoms cross has 95% as many as in the lower crystal, counting a bond as fading from 2.9 to 3.23 Å. ", "r²SCAN": 2.96, "PBEsol": 3.28, "RPBE": 2.46}, {"member": "about 7.5 O atoms per nm²", "note": "It has 7.2 per nm². From the bottom up, the repeat's layers of atoms around the O are 5 Al + 5 Ti / 5 Al + 5 Ti / 1 O / 5 Al + 5 Ti / 3 O / 5 Al + 5 Ti / 1 O / 5 Al + 5 Ti / 5 Al + 5 Ti, with 2.3, 1.0, 1.3, 1.1, 1.3, 1.2, 1.1 and 2.3 Å between their mean heights. The plane there that the fewest bonds between the leads' atoms cross has 78% as many as in the lower crystal, counting a bond as fading from 2.9 to 3.23 Å. ", "r²SCAN": 1.99, "PBEsol": 2.42, "RPBE": 1.46}], "agreement": {"margin": 0.05, "all methods": {"on_each_member's_sign": {"agree": 2, "disagree": 0}, "on_each_pair's_order": {"agree": 1, "disagree": 0}}, "PBEsol against r²SCAN": {"on_each_member's_sign": {"agree": 2, "disagree": 0}, "on_each_pair's_order": {"agree": 1, "disagree": 0}, "mean_difference": 0.375, "mean_absolute_difference_as_percent_of_the_mean_size": 15.2, "mean_absolute_difference_in_changes_between_members_as_percent_of_their_mean_size": 11.3}, "RPBE against r²SCAN": {"on_each_member's_sign": {"agree": 2, "disagree": 0}, "on_each_pair's_order": {"agree": 1, "disagree": 0}, "mean_difference": -0.515, "mean_absolute_difference_as_percent_of_the_mean_size": 20.8, "mean_absolute_difference_in_changes_between_members_as_percent_of_their_mean_size": 3.1}}}]}